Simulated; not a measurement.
{"material": "P4₂/nmc Nb₄O₅(100) on Pm-3m CoGa(110)", "family": "joints between two conductors", "design": {"substrate": "CoGa", "film": "Nb4O5", "fit": 1}, "method": "One abrupt interface between two stoichiometric slabs in vacuum, at 0 K, with the film strained to the substrate. Indices are on the axes of each space group's standard setting. Each crystal was relaxed beforehand in r²SCAN+rVV10 in VASP. The learned potential PET-MAD ranked its faces and endings, and with D3 chose the arrangement, and but for magnetic metals and some other magnets set the film's thinning and inner displacements and each slab's far face, which DFT holds as they are. r²SCAN+rVV10 in our DFT code (PAW, 480 eV, dipole correction) relaxed up to 6 Å on each side of the interface, and the same atoms of each slab alone, for up to three pairs of endings. The values are those of the pair with the highest work of separation less the cost of its two cuts, which is the potential's less what the bare slabs gain in DFT.", "check_against_measurements": {"summary": "The works were compared with published values for 30 pairs. The 6 pairs of solid elements, whose values rest on estimated surface energies, were 0.27 J/m² off (root mean square), but the 24 of a metal on a carbide, nitride or boride, mostly measured as liquid drops and then raised by 28% (the median by which the solid metals' calculated surface energies exceed their liquids' measured surface tensions), were 1.3 J/m² too high on average, and their differences hardly beat predicting none (1.15 against 1.26 J/m²). The work functions of 41 faces, nearly all of elements, were 0.31 eV off, and 0.11 eV too low on average. Works between other compounds, and the distance, are unchecked. About a fifth of the library was added after this comparison: most of its magnets, ordered alloys and semimetals, every crystal of over 24 atoms, and those with Pr, Nd or a noble gas.", "properties": {"work of separation": {"bar": "missed, with an error in a change of 1.18 J/m², against a bar of 0.45 and 1.44 for predicting no change", "least_change_taken_as_resolved": "1.45 J/m²"}, "contact potential": {"bar": "missed, with an error in a change of 0.41 eV, against a bar of 0.30 and 0.82 for predicting no change", "least_change_taken_as_resolved": "0.45 eV"}}}, "warnings": ["CoGa is taken to have no magnetic order, and so has no spin here, whether or not r²SCAN would give it a moment.", "Nothing tests how far the two crystals would react in time, or whether this interface could be grown. Other faces, endings or oxygen contents can give very different values."], "caution": "Some of these results are doubtful; see the notes after them.", "substrate": {"formula": "CoGa", "space_group": "Pm-3m", "lattice_lengths_A": [2.836, 2.836, 2.836], "face": "(110)", "cells_in_the_ending": 1, "outer_planes_before_relaxing": "CoGa, CoGa at 2.0 Å", "on_the_relaxed_bare_face": "each element's outermost atom lies at a depth of 0.0 Å for Ga and 0.3 Å for Co", "bare_work_function_eV": 4.99}, "film": {"formula": "Nb4O5", "space_group": "P4_2/nmc", "lattice_lengths_A": [6.645, 6.645, 4.8], "face": "(100)", "cells_in_the_ending": 1, "outer_planes_before_relaxing": "Nb₂O, NbO₂ at 1.4 Å, NbO₂ at 1.9 Å", "on_the_relaxed_bare_face": "each element's outermost atom lies at a depth of 0.0 Å for O and 0.4 Å for Nb", "note": "The lattice lengths are the unstrained crystal's, and the bare levels the strained film's.", "bare_work_function_eV": 3.77}, "fit": "1 cell of Nb₄O₅(100) on 3 of CoGa(110), with [001] along [1-11], in 34.1 Å² and 72 atoms; the film is strained by +4.5% and +2.3% in the plane and −2.7% along its normal", "values": {"work_of_separation_J_per_m2": 3.33, "shortest_distance_across_A": 2.04, "contact_potential_eV": -1.22}, "standard_errors": {}, "definitions": {"work_of_separation_J_per_m2": "The energy to part the interface into two relaxed slabs, with the film still strained.", "shortest_distance_across_A": "The shortest distance between an atom of the substrate and one of the film.", "contact_potential_eV": "The film's work function less the substrate's, on the bare faces that join."}, "search": ["the learned potential PET-MAD, with D3's dispersion, relaxed 32 placings of 3 pairs of endings, and has a work of separation of 3.45 J/m² for this one", "CoGa ends, before relaxing and in one cell of its face, in CoGa, CoGa at 2.0 Å", "Nb₄O₅ ends, before relaxing and in one cell of its face, in Nb₂O, NbO₂ at 1.4 Å, NbO₂ at 1.9 Å"], "other_endings": [], "bonding": "shortest distance across 2.04 Å (O–Co, the film's atom first); contacts within 1.17 times their covalent radii and 0.7 Å of both atoms' shortest: O–Co 2.9 per nm² at 2.04 Å, Nb–Co 14.7 per nm² at 2.29–2.86 Å, Nb–Ga 11.7 per nm² at 2.60–2.86 Å", "structure": {"cell_A": [[2.836, 4.01, 0.0], [-5.672, 4.01, 0.0], [0.0, 0.0, 38.4]], "symbols": "Co Ga Co Ga Co Ga Co Ga Co Ga Co Ga Co Ga Co Ga Co Ga Co Ga Co Ga Co Ga Co Ga Co Ga Co Ga Co Ga Co Ga Co Ga Nb O O O O Nb Nb Nb O Nb O O O O Nb Nb Nb O Nb O O O O Nb Nb Nb O Nb O O O O Nb Nb Nb O", "substrate_atoms": 36, "positions_from_the_learned_potential_A": [[-2.84, 6.02, 7.65], [-1.42, 4.01, 7.36], [-2.84, 4.01, 9.57], [-1.42, 6.01, 9.54], [-2.84, 6.02, 11.55], [-1.42, 4.01, 11.53], [-2.84, 4.01, 13.55], [-1.42, 6.02, 13.53], [-2.83, 6.05, 15.51], [-1.48, 3.99, 15.56], [-2.71, 3.96, 18.6], [-1.37, 6.01, 17.45], [-0.0, 2.01, 7.65], [-4.26, 4.01, 7.36], [-2.84, 8.02, 9.57], [-4.25, 6.01, 9.54], [0.0, 2.0, 11.55], [-4.25, 4.01, 11.53], [-5.66, 4.02, 13.51], [1.41, 2.01, 13.54], [0.01, 1.99, 15.54], [-4.23, 4.03, 15.64], [2.68, 3.94, 17.7], [-4.27, 5.86, 17.65], [-0.0, 6.02, 7.65], [1.42, 4.01, 7.36], [-0.0, 4.01, 9.57], [-1.42, 2.0, 9.54], [0.0, 6.02, 11.55], [1.42, 4.01, 11.53], [-0.0, 4.0, 13.52], [-1.41, 2.0, 13.53], [-0.01, 5.98, 15.47], [1.46, 4.01, 15.51], [0.06, 4.01, 17.39], [-1.4, 2.12, 17.61], [-2.76, 3.65, 30.71], [-3.72, 5.47, 31.04], [-0.71, 3.35, 31.04], [-1.9, 7.36, 30.66], [0.45, 5.7, 30.67], [-0.1, 1.38, 30.54], [0.17, 4.19, 29.38], [-3.24, 6.59, 29.38], [-2.04, 4.66, 29.25], [-0.11, 1.38, 27.96], [-4.79, 3.42, 27.91], [-2.3, 1.66, 27.91], [-3.74, 5.64, 27.5], [-0.56, 3.39, 27.5], [-2.76, 3.66, 27.39], [-0.18, 4.88, 26.09], [-2.46, 6.51, 26.09], [2.06, 4.45, 26.09], [-2.74, 3.66, 24.74], [-3.77, 5.62, 24.71], [-0.55, 3.36, 24.7], [-4.8, 3.4, 24.26], [0.51, 5.66, 24.24], [-0.14, 1.35, 24.22], [0.15, 4.13, 22.84], [-3.27, 6.54, 22.88], [-2.12, 4.49, 22.81], [-0.11, 1.33, 21.53], [-4.73, 3.41, 21.57], [-2.25, 1.65, 21.45], [-3.76, 5.62, 21.04], [-0.52, 3.34, 20.97], [-2.7, 3.66, 20.96], [-0.17, 4.82, 19.6], [-2.49, 6.56, 19.73], [2.15, 4.35, 19.63]], "relaxed_positions_A": [[-2.84, 6.02, 7.65], [-1.42, 4.01, 7.36], [-2.84, 4.01, 9.57], [-1.42, 6.01, 9.54], [-2.84, 6.02, 11.55], [-1.42, 4.01, 11.53], [-2.85, 4.01, 13.56], [-1.43, 6.01, 13.54], [-2.84, 6.06, 15.53], [-1.49, 3.99, 15.58], [-2.76, 3.95, 18.75], [-1.38, 6.01, 17.48], [-0.0, 2.01, 7.65], [-4.26, 4.01, 7.36], [-2.84, 8.02, 9.57], [-4.25, 6.01, 9.54], [0.0, 2.0, 11.55], [-4.25, 4.01, 11.53], [-5.66, 4.02, 13.53], [1.41, 2.01, 13.56], [-0.0, 1.99, 15.57], [-4.23, 4.02, 15.66], [2.67, 3.93, 17.74], [-4.27, 5.84, 17.66], [-0.0, 6.02, 7.65], [1.42, 4.01, 7.36], [-0.0, 4.01, 9.57], [-1.42, 2.0, 9.54], [0.0, 6.02, 11.55], [1.42, 4.01, 11.53], [-0.01, 3.99, 13.53], [-1.41, 2.0, 13.54], [-0.02, 5.97, 15.47], [1.46, 4.01, 15.52], [0.06, 4.01, 17.39], [-1.45, 2.15, 17.63], [-2.73, 3.68, 30.74], [-3.7, 5.5, 31.07], [-0.69, 3.38, 31.07], [-1.87, 7.38, 30.7], [0.48, 5.72, 30.7], [-0.08, 1.41, 30.58], [0.2, 4.21, 29.41], [-3.21, 6.62, 29.41], [-2.01, 4.69, 29.28], [-0.09, 1.41, 28.0], [-4.77, 3.45, 27.94], [-2.28, 1.69, 27.94], [-3.71, 5.67, 27.53], [-0.53, 3.42, 27.54], [-2.73, 3.69, 27.42], [-0.15, 4.91, 26.12], [-2.43, 6.54, 26.12], [2.09, 4.48, 26.12], [-2.72, 3.69, 24.78], [-3.74, 5.65, 24.74], [-0.53, 3.39, 24.74], [-4.76, 3.43, 24.28], [0.53, 5.69, 24.26], [-0.12, 1.38, 24.24], [0.19, 4.17, 22.88], [-3.24, 6.58, 22.92], [-2.08, 4.56, 22.83], [-0.1, 1.34, 21.55], [-4.7, 3.42, 21.57], [-2.24, 1.66, 21.45], [-3.75, 5.67, 21.1], [-0.49, 3.35, 21.01], [-2.67, 3.67, 21.03], [-0.16, 4.78, 19.6], [-2.49, 6.56, 19.76], [2.11, 4.34, 19.66]], "largest_force_eV_per_A": 0.022}, "notes_on_the_results": {"warnings": ["The joined cell has rearranged, moving an atom of Co in CoGa by 1.2 Å, and another search could end elsewhere."]}, "run_times": ["structure search with the learned potential PET-MAD and D3 (72 atoms): 188 s on 16 vCPUs (AMD EPYC).", "r²SCAN+rVV10 relaxation of a slab in our DFT code, 3 runs (36 to 72 atoms): 39 to 130 s each on 16 vCPUs (AMD EPYC, Intel Xeon).", "r²SCAN+rVV10 single point of a slab in our DFT code, 3 runs (36 to 72 atoms): 59 to 259 s each on 16 vCPUs (AMD EPYC)."]}